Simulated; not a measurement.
{"formula": "ZnS2", "space_group": "Pa-3", "property": "lattice thermal conductivity", "of": {"temperature_K": 600}, "method": {"name": "the phonons' Boltzmann equation with three-phonon, four-phonon and isotope scattering, and wave-like tunnelling between branches, on forces from r²SCAN", "program": "The DFT code, phono3py 4.13 and FourPhonon 1.3, with our own scripts for the force constants", "known_error": "In our tests near 300 K, some in PBEsol, crystals that were too anharmonic for this method or had imaginary modes came out at 0.3 to 4 times the measured value."}, "notes": ["Wavevectors q are in the reciprocal axes of the conventional cell.", "The remaining notes are on the crystal's structure and ground state.", "The gap in r²SCAN is typically 20 to 30% too narrow, by our tests."], "caution": "Some of these results are doubtful; see the notes after them.", "structure": {"cell": {"a": 5.949}, "sites": [["Zn", "4a", 0, 0, 0], ["S", "8c", 0.3994, 0.3994, 0.3994]], "relaxed_in": "r²SCAN", "starting_structure": "a calculated one from the Materials Project"}, "values": {"conductivity_W_per_m_K": null}, "ground_state": {"method": "r²SCAN", "program": "dft", "energy_above_hull_meV_per_atom": 145, "magnetic_order": "none"}, "notes_on_the_results": {"notes": ["The conductivity isn't settled, since at 600 K the calculated widths of its phonons are on average 13.5% of their frequencies, and we trust this perturbation theory only up to 8%. The fitted force constants give no imaginary phonon.", "The solution itself came to 1.43 W/(m K), as a mean over directions. That and the figures below may be far off, and count as no values. In our tests, crystals that were too anharmonic mostly came out at 0.4 to 0.9 times their measured conductivities, but CuI at 4 times. The force constants were fitted to the forces in 62 randomly displaced supercells, with Born charges found by perturbation theory with r²SCAN.", "The heat capacity is 2.29 MJ/(m³ K). In displacements as large as classical thermal motion's, the cubic forces are 25% of the harmonic ones. The strongest bonds set that figure, which says little of a loosely held atom. Over all the modes, most of which carry little heat, the phonons' widths are on average 13.5% of their frequencies. Four-phonon collisions make 21% of the scattering of those that carry the heat.", "Half of the heat is carried by phonons below 46 cm⁻¹, and nine tenths below 160, in a spectrum that reaches 502 and whose widest gap runs from 274 to 500. Half is carried by free paths of over 26 nm, in modes that hold 0.26% of the heat capacity. Half is carried by phonons that are faster than 3.3 km/s, and half by those that live longer than 4.8 ps. These medians follow whichever modes still carry the heat, so more scattering can raise them.", "By frequency, 42% of the heat is carried below 40 cm⁻¹, and from there, in steps of 20 cm⁻¹, the shares are 23, 8, 3, 4, 7, 3, 2 and 3%, with 4% above 200. By branch, counted from the lowest at each wavevector, the first 6 carry 20, 37, 15, 0, 1 and 1%, and the other 30 together 25%.", "These are the 8 modes with the largest shares of the heat on this mesh of 729 wavevectors, each with its number of equivalent wavevectors, its frequency, speed and lifetime, and their joint share: branch 2 at q = (1/9, 0, 0), ×6, 22 cm⁻¹, 3.4 km/s, 39 ps, 12.3%; branch 1 at q = (1/9, 0, 0), ×6, 22 cm⁻¹, 3.4 km/s, 36 ps, 11.4%; branch 2 at q = (1/9, 1/9, 0), ×12, 31 cm⁻¹, 3.3 km/s, 21 ps, 10.5%; branch 3 at q = (1/9, 1/9, 0), ×12, 51 cm⁻¹, 5.5 km/s, 5.2 ps, 7.2%; branch 3 at q = (1/9, 0, 0), ×6, 33 cm⁻¹, 5.3 km/s, 5.5 ps, 4.2%; branch 3 at q = (1/9, 1/9, 1/9), ×8, 63 cm⁻¹, 5.4 km/s, 3.5 ps, 2.9%; branch 2 at q = (2/9, 1/9, 0), ×12, 46 cm⁻¹, 2.8 km/s, 9.3 ps, 2.7%; branch 2 at q = (2/9, 0, 1/9), ×12, 47 cm⁻¹, 2.9 km/s, 8.7 ps, 2.6%. The modes nearest Γ also stand for the longer waves that the mesh misses, so their shares, and those of the lowest frequencies, depend on the mesh. The four-phonon rates are sampled at random, so the lifetime and share of a mode that is scattered mostly that way can be far off.", "It would be 22% higher without four-phonon scattering, the same with one isotope of each element, and 1% higher by relaxation times. Tunnelling between modes gives 23% of it, or 0.32 W/(m K), which is left out of the shares of the heat above. Our own correction for the longest sound waves, which phono3py's mesh samples poorly, gives 15% of the conductivity. In grains of 100 nm, whose walls scatter every phonon, it is 1.12 W/(m K), or 78% as much. Of the heat in those grains, tunnelling aside, half is carried below 57 cm⁻¹ and nine tenths below 183, and the lowest three branches carry 63%. Tunnelling isn't calculated again for the mean values without four-phonon scattering, with one isotope of each element and in grains, but is held at 0.32 W/(m K).", "By the fitted force constants, the lowest optical mode at Γ is 78 cm⁻¹, with 93% of its kinetic energy on Zn; and the lowest mode of the waves that double the cell, at X, is 71 cm⁻¹, moving the atoms mostly across the wavevector, with 81% of its kinetic energy on Zn and 19% on S.", "At 600 K its phonons are strongly damped. Heat then also shifts their frequencies, which is left out, and can change the value by a third or more.", "A separate calculation of its harmonic spectrum, by frozen waves, found no imaginary mode at its own wavevectors."]}, "run_times": {"this_property": ["Drawing of randomly displaced supercells: 1 s on 4 vCPUs (AMD EPYC).", "r²SCAN single point, 46 runs: from 7 s (48 atoms, 2×2×2 k-mesh) to 35 s (60 atoms, 18 k-points) on 16 vCPUs (AMD EPYC), summing to 8.8 min.", "r²SCAN single point, 20 runs: from 10 s (36 atoms, 2×2×2 k-mesh) to 20 s (60 atoms, 4 k-points) on 4 vCPUs (AMD EPYC), summing to 5.0 min.", "r²SCAN DFPT permittivity and Born charges with their ground state (12 atoms, 5×5×5 k-mesh, further k-points of its own for the field's response): 14 s on 16 vCPUs (AMD EPYC).", "phono3py and FourPhonon, phonon Boltzmann transport with three-phonon scattering and randomly sampled four-phonon processes, after a fit of force constants to given forces (12 atoms, 729 three-phonon q-points): 2.8 min on 16 vCPUs (AMD EPYC).", "Together these used 3.5 vCPU-hours."]}}